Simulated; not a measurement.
{"formula": "Cu3PS4", "space_group": "P-43m", "property": "band gap", "method": {"name": "HSE06, without phonons or spin–orbit coupling, but for the values that name the coupling", "program": "dft", "known_error": "In our tests on 80 compounds of Cu or Ag, HSE06 missed the measured gap by 0.35 eV on average, and was usually too narrow."}, "notes": ["HSE06's band edges were sought on its k-mesh, at points where the ground state's bands lie at or near their edges, and where its own levels pointed to a narrower gap. So a place that symmetry doesn't fix is usually taken from those bands, and is only rough.", "The change that spin–orbit coupling makes to the gap is from HSE06 made self-consistent with it.", "Coordinates of k are in the reciprocal axes of the conventional cell.", "The remaining notes are on the crystal's structure and ground state.", "r²SCAN puts Cu's and Ag's filled d levels too high, so such a compound's gap is typically 0.6 to 1.1 eV too narrow, and can close."], "values": {"band_gap_eV": 0.8, "gap_type": "indirect", "valence_top_at": "M", "conduction_bottom_at": "R", "least_direct_gap_eV": 1.32, "least_direct_gap_at": "near k = (0.5, 0.5, 0.43)", "band_gap_with_spin_orbit_eV": 0.8, "least_direct_gap_with_spin_orbit_eV": 1.31}, "structure": {"cell": {"a": 5.16}, "sites": [["Cu", "3c", 0, 0.5, 0.5], ["P", "1a", 0, 0, 0], ["S", "4e", 0.2355, 0.2355, 0.2355]], "relaxed_in": "r²SCAN", "starting_structure": "a calculated one from the Open Quantum Materials Database"}, "ground_state": {"method": "r²SCAN", "program": "dft", "energy_above_hull_meV_per_atom": 40, "band_gap_eV": 0.0, "magnetic_order": "none"}, "notes_on_the_results": {"notes": ["The structure was relaxed as a metal's, since r²SCAN leaves it no gap.", "The remaining notes are on the crystal's structure and ground state.", "The crystal lies 40 meV per atom above another structure of this formula, a measured one (COD 8104123) in space group Pmn2_1."]}, "run_times": {"this_property": ["HSE06 single point with band energies (8 atoms, 108 k-points, bands at 2 k-points): 23 s on 16 vCPUs (AMD EPYC).", "HSE06 single point (8 atoms, 108 k-points): 15 s on 16 vCPUs (AMD EPYC).", "r²SCAN+SOC single point with band energies (8 atoms, 256 k-points, with a search for the band edges over many further k-points): 11 s on 16 vCPUs (AMD EPYC).", "HSE06+SOC single point with band energies (8 atoms, 108 k-points, bands at 2 k-points): 2.3 min on 16 vCPUs (AMD EPYC).", "Together these used 50 vCPU-minutes."]}}